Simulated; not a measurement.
{"formula": "Bi2Mo2O9", "space_group": "P2_1/c", "property": "relaxed structure and ground state", "method": {"name": "LAK", "program": "VASP 6.6.1", "in_general": "The crystal is relaxed with density functional theory in VASP, a plane-wave PAW code, using LAK, a meta-GGA functional, with spin. DFT starts from a learned potential's guess (PET-MAD or PET-OMat) where that lies near the starting structure, and from the starting structure too where the guess goes far. A few collinear magnetic orders are tried wherever a moment survives, and the relaxation keeps the starting symmetry unless such an order lowers it. All this is at 0 K, for perfectly ordered crystals, without zero-point energy, spin–orbit coupling, a Hubbard U or long-range dispersion forces. VASP gives the energies, forces and stresses, and our own optimiser moves the atoms and the cell, with the stress corrected for the finite cutoff.", "caveats": ["Spin–orbit coupling, which is left out, may narrow this gap. In our tests on 266 insulators with bismuth, pooled over methods from PBE and r²SCAN to hybrids and G₀W₀, it took 0.45 eV off the gap in the median, and up to 1.7."]}, "structure": {"cell": {"a": 12.015, "b": 10.956, "c": 17.065, "beta": 134.67}, "sites": [["Bi", "4e", 0.0074, 0.1236, 0.2445], ["Bi", "4e", 0.3394, 0.6219, 0.2533], ["Bi", "4e", 0.3435, 0.6224, 0.6034], ["Bi", "4e", 0.3585, 0.1205, 0.6008], ["Mo", "4e", 0.0033, 0.6262, 0.9196], ["Mo", "4e", 0.0043, 0.6265, 0.5864], ["Mo", "4e", 0.3285, 0.6211, 0.9174], ["Mo", "4e", 0.3386, 0.1331, 0.9214], ["O", "4e", 0.081, 0.2435, 0.6796], ["O", "4e", 0.0807, 0.5078, 0.8991], ["O", "4e", 0.0903, 0.0062, 0.9056], ["O", "4e", 0.095, 0.7387, 0.6918], ["O", "4e", 0.1419, 0.2022, 0.0376], ["O", "4e", 0.1484, 0.0579, 0.5993], ["O", "4e", 0.1534, 0.5643, 0.5979], ["O", "4e", 0.1651, 0.6866, 0.0554], ["O", "4e", 0.2083, 0.5107, 0.8108], ["O", "4e", 0.2179, 0.2542, 0.8983], ["O", "4e", 0.2181, 0.7398, 0.9075], ["O", "4e", 0.2269, 0.0146, 0.8234], ["O", "4e", 0.4305, 0.5458, 0.0435], ["O", "4e", 0.4425, 0.0693, 0.0559], ["O", "4e", 0.4519, 0.6898, 0.9053], ["O", "4e", 0.4613, 0.1861, 0.9076], ["O", "4e", 0.4638, 0.7354, 0.7521], ["O", "4e", 0.4725, 0.008, 0.7483]], "relaxed_in": "LAK", "starting_structure": "a measured one from the Crystallography Open Database", "before_relaxation": {"space_group": "P2_1/c", "cell": {"a": 11.899, "b": 10.813, "c": 16.86, "beta": 134.76}, "sites": [["Bi", "4e", 0.0027, 0.1232, 0.2441], ["Bi", "4e", 0.3408, 0.6228, 0.253], ["Bi", "4e", 0.345, 0.6229, 0.6033], ["Bi", "4e", 0.3566, 0.1209, 0.6002], ["Mo", "4e", 0.0053, 0.625, 0.9216], ["Mo", "4e", 0.0079, 0.6272, 0.5893], ["Mo", "4e", 0.3301, 0.623, 0.9173], ["Mo", "4e", 0.3365, 0.1321, 0.9209], ["O", "4e", 0.075, 0.241, 0.674], ["O", "4e", 0.079, 0.505, 0.899], ["O", "4e", 0.091, 0.006, 0.907], ["O", "4e", 0.098, 0.74, 0.694], ["O", "4e", 0.137, 0.2, 0.038], ["O", "4e", 0.143, 0.056, 0.595], ["O", "4e", 0.158, 0.563, 0.605], ["O", "4e", 0.168, 0.687, 0.056], ["O", "4e", 0.211, 0.512, 0.808], ["O", "4e", 0.214, 0.249, 0.899], ["O", "4e", 0.22, 0.743, 0.909], ["O", "4e", 0.227, 0.011, 0.823], ["O", "4e", 0.432, 0.546, 0.044], ["O", "4e", 0.436, 0.066, 0.053], ["O", "4e", 0.449, 0.692, 0.903], ["O", "4e", 0.453, 0.187, 0.903], ["O", "4e", 0.467, 0.739, 0.752], ["O", "4e", 0.472, 0.007, 0.745]]}}, "values": {"volume_Å3_per_atom": 15.36, "density_g_per_cm3": 6.27, "formation_energy_eV_per_atom": -1.946, "band_gap_eV": 3.28, "least_direct_gap_eV": 3.31, "magnetic_order": "none"}, "measured": ["The calculation began from the structure of COD 1529758 (Chen and Sleight, Journal of Solid State Chemistry, 1986)."], "notes_on_the_results": {"notes": ["Relaxed Bi₂Mo₂O₉: space group P2_1/c, 104 atoms in the primitive cell, 15.36 Å³ per atom, 6.27 g/cm³", "Neighbours: Bi1 has 8 O at 2.33 to 2.64 Å [BiO₈ square antiprism]. Bi2 has 8 O at 2.17 to 2.81 Å. Bi3 and Bi4 have 8 O at 2.21 to 2.97 Å. Mo1, Mo2, Mo3 and Mo4 have 4 O at 1.74 to 1.81 Å [MoO₄ tetrahedron, angles 106 to 115°]. O1, O7, O9, O13 and O16 have 1 Mo at 1.75 to 1.79 Å and 1 Bi at 2.31 to 2.58 Å (Mo–O–Bi 133 to 145°). O2, O3, O10, O11, O14 and O15 have 1 Mo at 1.77 to 1.81 Å and 2 Bi (1 at 2.39 to 2.56 and 1 at 2.80 to 2.97 Å). O4, O6, O8 and O12 have 1 Mo at 1.77 to 1.80 Å and 2 Bi at 2.52 to 2.79 Å. O5 has 1 Mo at 1.74 Å and 1 Bi at 2.79 Å (Mo–O–Bi 132°). O17 and O18 have 3 Bi at 2.17 to 2.24 Å. The shortest Bi–Bi distance is 3.59 Å, Bi–Mo 3.83 Å and Mo–Mo 3.92 Å.", "Formation energy: −1.946 eV per atom, from rhombohedral Bi (space group R-3m), bcc Mo (space group Im-3m) and O₂ molecules.", "Magnetism: no moments survive from a start with parallel spins.", "Band gap (LAK): 3.28 eV, indirect, from the zone-boundary point k = (0, 0, 0.5) to a point near k = (0.5, 0, −0.33). The least direct gap is 3.31 eV, at a point near k = (0.16, 0, 0.14). Spin–orbit coupling, which is left out, may narrow this gap. In our tests on 266 insulators with bismuth, pooled over methods from PBE and r²SCAN to hybrids and G₀W₀, it took 0.45 eV off the gap in the median, and up to 1.7. Here k is in the reciprocal axes of the conventional cell."]}, "run_times": {"this_calculation": ["The learned potential PET-MAD, first guess at the structure, which DFT may not use (104 atoms): 50 s on 4 vCPUs (AMD EPYC).", "VASP, LAK single point (104 atoms, 4 k-points, spin-polarised, light settings): 1.8 h on 16 vCPUs (Intel Xeon).", "VASP, LAK single point (104 atoms, 3×3×3 k-mesh): 92 min on 32 vCPUs (AMD EPYC).", "The learned potential PET-OMat, finite-difference Hessian to precondition DFT's relaxation (104 atoms): 70 s on 4 vCPUs (AMD EPYC).", "VASP, LAK relaxation (104 atoms, 4 k-points, 5 steps): 2.9 h on 32 vCPUs (AMD EPYC).", "VASP, LAK single point with band energies (104 atoms, 8 k-points, bands at 144 k-points): 7.7 h on 32 vCPUs (Intel Xeon).", "Together these used 416 vCPU-hours."]}}